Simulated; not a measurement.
{"formula": "BaTiSe3", "space_group": "P6_3/mmc", "property": "dilute substitutional solute", "of": {"solute": "Cu"}, "method": {"name": "r²SCAN+rVV10 supercell, relaxed in a fixed cell and corrected for its strain", "program": "dft", "known_error": "In pure non-magnetic metals, plain r²SCAN missed 22 measured heats of solution by 0.13 eV on average and up to 0.5, 32 changes of volume by 0.6 Å³ and up to 3.8, with transition metals' the worst, and 18 bindings with a vacancy by 0.07 eV and up to 0.2, and all three heats at saturation were 0.3 to 0.7 eV too high; no compound was checked."}, "notes": ["One atom of Cu took the place of one of Se or Ti or Ba in a supercell of 60 atoms that repeats every 12.0 Å, and the atoms were relaxed in the fixed cell. Each of three unlike sites was calculated."], "structure": {"cell": {"a": 7.028, "c": 6.008}, "sites": [["Ba", "2c", "1/3", "2/3", 0.25], ["Ti", "2a", 0, 0, 0], ["Se", "6h", 0.8306, 0.6612, 0.25]], "relaxed_in": "r²SCAN+rVV10", "starting_structure": "a calculated one from the Materials Project"}, "values": {"heat_of_solution_from_its_element_eV": null, "heat_of_solution_at_saturation_eV": null, "change_of_volume_Å3_per_solute_atom": null}, "ground_state": {"method": "r²SCAN+rVV10", "program": "dft", "energy_above_hull_meV_per_atom": 5, "magnetic_order": "none"}, "notes_on_the_results": {"notes": ["With the Cu on Se, a check fails. Of the 43 atoms over 5.0 Å away, it moves 5 by more than the 0.5 Å that is allowed. The largest such move is Se's 0.94 Å, so the supercell may be too small for it, or the crystal unstable. The crystal itself has a lower form, into which the defect lets it relax. With the atom put back, the supercell of 60 atoms relaxes to 11 meV per atom under the crystal, or 0.67 eV in all. There Ti has moved furthest, by 0.55 Å, and to within 0.1 Å the space group is P1. With the Cu on Ti, a check fails. Of the 39 atoms over 5.5 Å away, it moves 8 by more than the 0.5 Å that is allowed. The largest such move is Ti's 0.53 Å, so the supercell may be too small for it, or the crystal unstable. The crystal itself has a lower form, into which the defect lets it relax. With the atom put back, the supercell of 60 atoms relaxes to 11 meV per atom under the crystal, or 0.67 eV in all. There Ti has moved furthest, by 0.61 Å, and to within 0.1 Å the space group is P2_1. So the numbers below are only as calculated, and none counts as a value.", "Its heat of solution on Se is 0.85 eV, counted from fcc Cu (space group Fm-3m). That is for the growth of the host that favours the solute most, with a chemical potential, counted from the element at 0 K, of −0.86 eV for Se, in equilibrium with solid TiSe₂ from the Materials Project and solid Ti₁₃Se₂₄ (structure by analogy). The heat would be 1.26 eV on Ti and 1.92 eV on Ba, in the growth that favours each. So those differences needn't be site preferences. The Cu prefers the site of Se to that of Ti by 1.57 eV where the host is grown poorest in Se, and the site of Ti to that of Se by 0.16 eV where it is poorest in Ti or Ba. None of the compounds of Cu that were calculated would form first in that growth, so the heat at saturation is the same. The higher the heat at saturation, the less dissolves.", "With the Cu on Se, relaxing moves the nearest atoms: 2 Ti by between 0.06 Å inwards and 0.79 Å outwards. The Cu ends 1.14 Å off the site, and as nearest neighbours has 3 Se at 2.35 to 2.47 Å. By the cell's stress and the host's bulk modulus, each atom of Cu would swell the crystal by 4.8 Å³, or 19% of a mean atom's volume. The solute is set against the supercell relaxed without it, which lies 0.67 eV under the undistorted crystal. The Cu itself has next to no moment. The cell has a net moment of 0.92 μB. The host's largest moments, up to 0.31 μB, are on 2 Ti at 5.0 Å from the solute's site. The heat is that of this magnetic state, though a real metal may screen such moments, and the functional may overstate them.", "With the Cu on Ba, a check fails. Of the 35 atoms over 6.0 Å away, it moves 4 by more than the 0.5 Å that is allowed. The largest such move is Ti's 0.65 Å, so the supercell may be too small for it, or the crystal unstable. The crystal itself has a lower form, into which the defect lets it relax. With the atom put back, the supercell of 60 atoms relaxes to 11 meV per atom under the crystal, or 0.66 eV in all. There Ti has moved furthest, by 0.64 Å, and to within 0.1 Å the space group is Cmc2_1. That bears only on a much dearer site's figure.", "No site between the atoms was calculated. Each cell was relaxed again after the Cu had been pushed 0.3 Å off its place, so that no symmetry could hold it. That lowered the cell's energy by 0.76 eV for the lone Cu on Se, 0.50 eV for the lone Cu on Ti and 2.29 eV for the lone Cu on Ba, and the results above are for those forms. A lower form may still have been missed. Zero-point motion and the entropy of vibrations are left out."]}, "run_times": {"this_property": ["Choice of a supercell: 2 s on 16 vCPUs (Intel Xeon).", "r²SCAN+rVV10 single point, 18 runs: from 7 s (10 atoms, 750 k-points) to 16 min (60 atoms, 5×5×5 k-mesh, spin-polarised) on 16 vCPUs, summing to 82 min.", "r²SCAN+rVV10 relaxation in a fixed cell, 14 runs (60 atoms, 3×3×3 k-mesh): from 37 s (5 steps) to 14 min (spin-polarised, 19 steps) on 16 vCPUs, summing to 58 min.", "Together these used 37 vCPU-hours.", "Its runs, timed or not, include those on the perfect crystal, but not any shared ones behind its elements' energies and its competing phases."]}}